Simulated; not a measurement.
{"series": "Ru through openings in monolayer 1T-HfSe₂", "what_changes": "the opening", "about": "These values are gathered from the members' own records, and the series may have further members that aren't given here. A pair of members is compared in the methods that have both. The methods disagree on it if two put it in opposite orders, each by more than any stated margin, and it's otherwise too close to tell if one is within that margin. Signs are counted likewise. A percentage is null where the mean size is within the margin. Agreement between methods doesn't show that they're right.", "quantities": [{"quantity": "the barrier for one neutral atom to pass through, from where it lands on the upper face (0 where it falls into the opening; a low one can hide a deep trap, as it leaves out the energy to get away), in eV", "methods_and_checks": ["Plane-wave PAW DFT in our DFT code, on a neutral, free-standing sheet. r²SCAN+rVV10 (in TaS₂ and NbS₂, rev-vdW-DF2) relaxed the minima and paths, which the learned potential PET-MAD-S 1.6 proposed, and the other functionals are single points at its structures. The barriers are unchecked, as we found no measured one for a metal's passage through a known opening. Against related measurements, mostly on supported sheets or bulk crystals, r²SCAN+rVV10 missed two of our marks. Taking a top under the free atom's energy plus 0.3 eV as passable, it gave 4 of 5 reported outcomes (3 of them inferred with DFT's help), but not the only one that was blocked, Au at bilayer silica. For K on graphene it gave a binding 46% (0.46 eV) stronger, and a height just over 7% lower, than those on graphite, against marks of 25% and 7%. It met our marks on 6 bond lengths in graphene's holes (1.2% off on average; 4 are EXAFS fits of N-doped carbon powders) and on adatoms' sites and magnetism (5 of 6 right, but not Co's site). The search can miss a lower path or minimum. A second one, with other random starts and twice the effort, moved 5 of 58 random cases' barriers by over 0.1 eV: one down by 0.4 eV (53%), and four up by 8 to 14%. Another learned potential led DFT to a barrier over 0.1 eV lower in 2 of 27 (by 4 to 5%), and to such a deeper minimum in 1 of 28 (by 7% of its binding). Cells about twice as large moved 10 barriers by 0.05 eV on average (1.5% of their mean, but 45% of the smallest), and their binding energies by up to 7%, though the cases that depend most on the k-mesh weren't among them. In 4 cases VASP, on the same structures, differed by up to 0.02 eV in the barrier (at most 8%) and up to 0.13 eV in the binding energy (29% of that one)."], "members": [{"member": "no defect", "note": "In r²SCAN+rVV10 the cell's moment is 2 μB at the upper landing and 0 at the top, so the barrier assumes that the spin changes freely on the way. The finer k-mesh moved r²SCAN+rVV10's binding energy from 4.58 to 4.33 eV, so it probably depends on the cell's size too.", "r²SCAN+rVV10": 1.73, "HSE06+rVV10": 1.94, "rev-vdW-DF2": 1.31, "RPBE": 1.51}, {"member": "one Se vacancy in the upper face", "note": "A trap lies on the path, out of which the atom has to climb about 1.3 eV in r²SCAN+rVV10, more than the barrier from above. In r²SCAN+rVV10 the cell's moment is 2 μB at the upper landing and 0 at the top, so the barrier assumes that the spin changes freely on the way. The finer k-mesh moved r²SCAN+rVV10's binding energy from 5.17 to 5.42 eV, so it probably depends on the cell's size too. The finer k-mesh moved r²SCAN+rVV10's barrier from 0.99 to 0.81 eV, so it probably depends on the cell's size too.", "r²SCAN+rVV10": 0.81, "HSE06+rVV10": 0.92, "rev-vdW-DF2": 0.54, "RPBE": 0.85}, {"member": "two Se vacancies, one in each face and as close as they can be", "note": "In r²SCAN+rVV10 the opening holds the atom 2.5 eV more tightly than the perfect sheet does, so getting away costs more than passing. ", "r²SCAN+rVV10": 1.52, "HSE06+rVV10": 1.51, "rev-vdW-DF2": 1.23, "RPBE": 1.24}], "agreement": {"margin": 0.1, "all methods": {"on_each_member's_sign": {"agree": 3, "disagree": 0}, "on_each_pair's_order": {"agree": 2, "disagree": 0, "too_close_to_tell": 1}}, "HSE06+rVV10 against r²SCAN+rVV10": {"on_each_member's_sign": {"agree": 3, "disagree": 0}, "on_each_pair's_order": {"agree": 3, "disagree": 0}, "mean_difference": 0.103, "mean_absolute_difference_as_percent_of_the_mean_size": 8.1, "mean_absolute_difference_in_changes_between_members_as_percent_of_their_mean_size": 23.9}, "rev-vdW-DF2 against r²SCAN+rVV10": {"on_each_member's_sign": {"agree": 3, "disagree": 0}, "on_each_pair's_order": {"agree": 2, "disagree": 0, "too_close_to_tell": 1}, "mean_difference": -0.327, "mean_absolute_difference_as_percent_of_the_mean_size": 24.1, "mean_absolute_difference_in_changes_between_members_as_percent_of_their_mean_size": 16.3}, "RPBE against r²SCAN+rVV10": {"on_each_member's_sign": {"agree": 3, "disagree": 0}, "on_each_pair's_order": {"agree": 3, "disagree": 0}, "mean_difference": -0.153, "mean_absolute_difference_as_percent_of_the_mean_size": 13.3, "mean_absolute_difference_in_changes_between_members_as_percent_of_their_mean_size": 34.8}}}, {"quantity": "the atom's binding energy in the deepest minimum that was found at the opening with the sheet's atoms in their places, from the free atom (positive where it binds), in eV", "methods_and_checks": ["Plane-wave PAW DFT in our DFT code, on a neutral, free-standing sheet. r²SCAN+rVV10 (in TaS₂ and NbS₂, rev-vdW-DF2) relaxed the minima and paths, which the learned potential PET-MAD-S 1.6 proposed, and the other functionals are single points at its structures. The barriers are unchecked, as we found no measured one for a metal's passage through a known opening. Against related measurements, mostly on supported sheets or bulk crystals, r²SCAN+rVV10 missed two of our marks. Taking a top under the free atom's energy plus 0.3 eV as passable, it gave 4 of 5 reported outcomes (3 of them inferred with DFT's help), but not the only one that was blocked, Au at bilayer silica. For K on graphene it gave a binding 46% (0.46 eV) stronger, and a height just over 7% lower, than those on graphite, against marks of 25% and 7%. It met our marks on 6 bond lengths in graphene's holes (1.2% off on average; 4 are EXAFS fits of N-doped carbon powders) and on adatoms' sites and magnetism (5 of 6 right, but not Co's site). The search can miss a lower path or minimum. A second one, with other random starts and twice the effort, moved 5 of 58 random cases' barriers by over 0.1 eV: one down by 0.4 eV (53%), and four up by 8 to 14%. Another learned potential led DFT to a barrier over 0.1 eV lower in 2 of 27 (by 4 to 5%), and to such a deeper minimum in 1 of 28 (by 7% of its binding). Cells about twice as large moved 10 barriers by 0.05 eV on average (1.5% of their mean, but 45% of the smallest), and their binding energies by up to 7%, though the cases that depend most on the k-mesh weren't among them. In 4 cases VASP, on the same structures, differed by up to 0.02 eV in the barrier (at most 8%) and up to 0.13 eV in the binding energy (29% of that one)."], "members": [{"member": "no defect", "note": "The finer k-mesh moved r²SCAN+rVV10's binding energy from 4.58 to 4.33 eV, so it probably depends on the cell's size too.", "r²SCAN+rVV10": 4.33, "HSE06+rVV10": 4.09, "rev-vdW-DF2": 4.87, "RPBE": 3.87}, {"member": "one Se vacancy in the upper face", "note": "The finer k-mesh moved r²SCAN+rVV10's binding energy from 5.17 to 5.42 eV, so it probably depends on the cell's size too. The finer k-mesh moved r²SCAN+rVV10's barrier from 0.99 to 0.81 eV, so it probably depends on the cell's size too.", "r²SCAN+rVV10": 5.42, "HSE06+rVV10": 5.14, "rev-vdW-DF2": 5.78, "RPBE": 4.69}, {"member": "two Se vacancies, one in each face and as close as they can be", "r²SCAN+rVV10": 6.79, "HSE06+rVV10": 6.38, "rev-vdW-DF2": 7.03, "RPBE": 5.9}], "agreement": {"margin": 0.1, "all methods": {"on_each_member's_sign": {"agree": 3, "disagree": 0}, "on_each_pair's_order": {"agree": 3, "disagree": 0}}, "HSE06+rVV10 against r²SCAN+rVV10": {"on_each_member's_sign": {"agree": 3, "disagree": 0}, "on_each_pair's_order": {"agree": 3, "disagree": 0}, "mean_difference": -0.31, "mean_absolute_difference_as_percent_of_the_mean_size": 5.6, "mean_absolute_difference_in_changes_between_members_as_percent_of_their_mean_size": 6.9}, "rev-vdW-DF2 against r²SCAN+rVV10": {"on_each_member's_sign": {"agree": 3, "disagree": 0}, "on_each_pair's_order": {"agree": 3, "disagree": 0}, "mean_difference": 0.38, "mean_absolute_difference_as_percent_of_the_mean_size": 6.9, "mean_absolute_difference_in_changes_between_members_as_percent_of_their_mean_size": 12.2}, "RPBE against r²SCAN+rVV10": {"on_each_member's_sign": {"agree": 3, "disagree": 0}, "on_each_pair's_order": {"agree": 3, "disagree": 0}, "mean_difference": -0.693, "mean_absolute_difference_as_percent_of_the_mean_size": 12.6, "mean_absolute_difference_in_changes_between_members_as_percent_of_their_mean_size": 17.5}}}]}